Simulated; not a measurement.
{"formula": "CoGe", "space_group": "Pnma", "property": "lattice thermal conductivity", "of": {"temperature_K": 600}, "method": {"name": "the phonons' Boltzmann equation with three-phonon, four-phonon and isotope scattering but none by spins, and wave-like tunnelling between branches, on forces from r²SCAN", "program": "The DFT code, phono3py 4.13 and FourPhonon 1.3, with our own scripts for the force constants", "known_error": "In our test of r²SCAN near 300 K on 44 crystals that are bonded in three dimensions, it lay typically 13% above single crystals' measured values and 50% above polycrystals', and one in ten was off by a factor of 2. None of those was a metal or a magnet, or held hydrogen."}, "notes": ["The conductivity is a mean over directions, for the perfect lattice as it is at 0 K, whether or not that survives to this temperature.", "The force constants were fitted to the forces in 140 randomly displaced supercells, without the long-range forces of Born charges, for which the crystal's gap in r²SCAN is too narrow.", "The forces are those of the antiferromagnetic state that was calculated, at 0 K. Heat that the spins carry is left out, and so is their scattering of phonons. That scattering would lower the lattice's part, above all where the spins are disordered. In our test at 300 K, MnF₂, MnO and MnTe, and NiO and Fe₂O₃ with a U, came out at 0.7 to 1.4 times their measured conductivities, but Cr₂O₃ at 3.4 times.", "The strongest bonds set the cubic forces' share, which says little of a loosely held atom.", "The carriers' medians are weighted by the heat that each mode carries, and that of the free path needn't be the product of the other two. These medians follow whichever modes still carry the heat, so more scattering can raise them.", "Branches are counted from the lowest at each wavevector.", "The phonons' mesh has 1,377 wavevectors, and a listed mode's share of the heat is that of all its equivalent wavevectors together. The modes nearest Γ also stand for the longer waves that the mesh misses, so their shares, and those of the lowest frequencies, depend on the mesh.", "Tunnelling between branches is in the conductivity, and is left out of the shares of the heat and of the medians.", "The heat capacity and the diffusivity too are the vibrations' alone.", "Wavevectors q are in the reciprocal axes of the conventional cell.", "The remaining notes are on the crystal's structure and ground state.", "r²SCAN can choose the wrong magnetic order, or give one to a crystal that really has none."], "caution": "The crystal's structure or ground state is in some doubt; see the notes after the results.", "structure": {"cell": {"a": 5.471, "b": 3.121, "c": 6.116}, "sites": [["Co", "4c", 0.0026, 0.25, 0.1984], ["Ge", "4c", 0.1947, 0.25, 0.5659]], "relaxed_in": "r²SCAN", "starting_structure": "a calculated one from the Alexandria database"}, "values": {"conductivity_W_per_m_K": 7.8, "conductivity_by_axis_W_per_m_K": {"a": 9.6, "b": 6.9, "c": 6.9}, "isotopically_pure_conductivity_W_per_m_K": 8.0, "conductivity_in_100_nm_grains_W_per_m_K": 6.1, "conductivity_by_axis_within_one_100_nm_grain_W_per_m_K": {"a": 7.7, "b": 5.2, "c": 5.3}, "frequency_below_which_heat_is_carried_in_100_nm_grains_cm-1": {"50%": 113, "90%": 220}, "percent_of_heat_by_the_lowest_three_branches_in_100_nm_grains": 56, "lattice_thermal_diffusivity_mm2_per_s": 2.5, "isochoric_heat_capacity_MJ_per_m3_K": 3.1, "heat_carriers": {"median_free_path_nm": 14, "median_speed_km_per_s": 2.9, "median_lifetime_ps": 4.4, "percent_of_heat_capacity_that_carries_half_the_heat": 2.7}, "frequency_below_which_heat_is_carried_cm-1": {"50%": 97, "90%": 209}, "percent_of_heat_by_frequency_cm-1": {"0 to 25": 4, "25 to 50": 19, "50 to 75": 14, "75 to 100": 15, "100 to 125": 14, "125 to 150": 8, "150 to 175": 7, "175 to 200": 8, "200 to 225": 5, "225 to 250": 4, "over 250": 3}, "percent_of_heat_by_branch": {"1": 26, "2": 14, "3": 24, "4": 5, "5": 4, "6": 2, "7 to 24": 25}, "modes_that_carry_the_most_heat": [{"branch": 3, "at": "q = (0, 1/17, 0)", "equivalent_wavevectors": 2, "frequency_cm-1": 30, "speed_km_per_s": 4.8, "lifetime_ps": 88, "percent_of_heat": 2.8}, {"branch": 3, "at": "q = (1/9, 0, 0)", "equivalent_wavevectors": 2, "frequency_cm-1": 39, "speed_km_per_s": 5.7, "lifetime_ps": 42, "percent_of_heat": 2.1}, {"branch": 3, "at": "q = (0, 0, 1/9)", "equivalent_wavevectors": 2, "frequency_cm-1": 33, "speed_km_per_s": 5.5, "lifetime_ps": 50, "percent_of_heat": 2.0}, {"branch": 1, "at": "q = (1/9, 1/17, 0)", "equivalent_wavevectors": 4, "frequency_cm-1": 26, "speed_km_per_s": 2.9, "lifetime_ps": 87, "percent_of_heat": 1.8}, {"branch": 1, "at": "q = (0, 1/17, 1/9)", "equivalent_wavevectors": 4, "frequency_cm-1": 24, "speed_km_per_s": 2.8, "lifetime_ps": 70, "percent_of_heat": 1.3}, {"branch": 1, "at": "q = (1/9, 1/17, 1/9)", "equivalent_wavevectors": 8, "frequency_cm-1": 34, "speed_km_per_s": 3.1, "lifetime_ps": 29, "percent_of_heat": 1.2}, {"branch": 3, "at": "q = (0, 1/17, 1/9)", "equivalent_wavevectors": 4, "frequency_cm-1": 48, "speed_km_per_s": 5.4, "lifetime_ps": 17, "percent_of_heat": 1.2}, {"branch": 1, "at": "q = (1/9, 0, 1/9)", "equivalent_wavevectors": 4, "frequency_cm-1": 27, "speed_km_per_s": 3.0, "lifetime_ps": 44, "percent_of_heat": 1.0}], "heat_capacity_weighted_anharmonic_linewidth_percent_of_frequency": 1.2, "cubic_forces_at_classical_thermal_displacements_percent_of_harmonic": 22, "four_phonon_percent_of_heat_carrying_phonons_scattering": 13, "tunnelling_percent_of_conductivity": 3}, "ground_state": {"method": "r²SCAN", "program": "dft", "energy_above_hull_meV_per_atom": 0, "magnetic_order": "antiferromagnetic"}, "notes_on_the_results": {"notes": ["The conductivity would be 20% higher without four-phonon scattering, and 2% lower in the relaxation-time approximation.", "Our own correction for the longest sound waves, which phono3py's mesh samples poorly, gives 8% of the conductivity.", "The grains' walls are taken to scatter every phonon. The conductivity in grains includes 0.27 W/(m K) of tunnelling, which was calculated again with the walls' scattering added to the modes' widths. The values by axis within one grain include tunnelling.", "Tunnelling isn't calculated again for the mean values without four-phonon scattering and with one isotope of each element, but is held at 0.27 W/(m K).", "By the fitted force constants, the lowest optical mode at Γ is 117 cm⁻¹, moving the atoms mostly along b, with 58% of its kinetic energy on Ge and 42% on Co; and the lowest mode of the waves that double the cell, at q = (0, 0, 1/2), is 84 cm⁻¹, moving the atoms mostly along b, with 59% of its kinetic energy on Ge and 41% on Co. A mode can be low because its atoms are heavy, so these shares needn't show which atom is held most loosely.", "A separate calculation of its harmonic spectrum, by frozen waves, found no imaginary mode at its own wavevectors.", "The remaining notes are on the crystal's structure and ground state.", "Calculated moments can open a gap as narrow as this crystal's in one that is really a metal, as r²SCAN's do in TaSe₂, though a real gap may also be wider."]}, "run_times": {"this_property": ["Drawing of randomly displaced supercells: 1 s on 4 vCPUs (Intel Xeon).", "r²SCAN single point, 144 runs (spin-polarised): from 21 s (24 atoms, 48 k-points) to 3.6 min (40 atoms, 100 k-points) on 16 vCPUs, summing to 2.5 h.", "phono3py and FourPhonon, phonon Boltzmann transport with three-phonon scattering and randomly sampled four-phonon processes, after a fit of force constants to given forces (8 atoms, 1,377 three-phonon q-points): 4.3 min on 16 vCPUs (AMD EPYC).", "Together these used 41 vCPU-hours."]}}